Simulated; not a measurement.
{"material": "A free film of polar orthorhombic (Pca2₁) ZrO2 with (100) faces, 6 layers of cations thick, in a 1×2 cell, at its crystal's own lattice, bare, doped with 1 × (1 Mg for Zr and 1 O vacancy) in the cell", "series": ["A free film of polar orthorhombic (Pca2₁) ZrO2 with (100) faces, 6 layers of cations thick, in a 1×2 cell, at its crystal's own lattice, bare, doped with 1 × (a dopant's neutral group) in the cell. What changes is the dopant.", "A free film of ZrO2, 6 layers of cations thick, with 4 in each, at its crystal's own lattice, doped with 1 × (1 Mg for Zr and 1 O vacancy) in the cell. What changes is the phase and its face.", "A free film of a compound in the phase polar orthorhombic (Pca2₁) with (100) faces, 6 layers of cations thick, in a 1×2 cell, at its crystal's own lattice, bare, doped with 1 × (1 Mg for the host's cation and 1 O vacancy) in the cell. What changes is the compound."], "method": "Plane-wave PAW DFT in VASP 6.6.1, with static nuclei and a 600 eV cutoff, on a neutral periodic film of Zr23MgO47 with 14 Å of vacuum and a dipole correction. It was cut from the crystal's r²SCAN+rVV10 structure (indexed on a cell of 5.273, 5.062 and 5.085 Å at 90.0°, 90.0° and 90.0°), with a face of 5.062 × 10.169 Å at 90.0°. Energies are on a 2×1 k-mesh that is shifted off Γ. Levels are on a 2×1 one with Γ, which can miss a band's edge, and so are HSE06's energies, as differences from r²SCAN+rVV10's. One-shot HSE06 is HSE06's energy and levels on r²SCAN+rVV10's orbitals, without self-consistency. There is no vibrational energy, substrate or electrode. The cell has 24 cation sites, 4 in each layer, so the dopants aren't dilute. At each depth the learned potential PET-MAD, with an electrostatic term of ours, searched their sites and surroundings, from the undoped film's r²SCAN+rVV10 structure. The dopants stay in the named layers of cations, or for an anion beside them, and anything that only balances their charge may lie about a layer further. The middle is only 2 layers under a face's, so it isn't the bulk. It is both central layers, which dopants may share, so the sign of the vacuum's step there can depend on which the search took. r²SCAN+rVV10 relaxed the lowest few, with every atom free and steps from PET-MAD, and the other functionals' values are single points on the lowest that keeps the phase, or failing that the lowest. For the solution energy the undoped film takes up 1 cation of rock-salt MgO and gives off 1 cation of monoclinic ZrO2. By our own mark, a doped film keeps its phase if the bonds of the half of its cations that lie furthest from the dopants are, as vectors, within 0.16 Å of the undoped film's on average.", "known_errors": ["r²SCAN+rVV10's segregation energies, against 4 estimated from annealed surfaces (Y in ZrO2 and Al2O3, Ca in MgO and Mg in Al2O3): 143% off on average (our mark is 50%), and 3 are too large in size; 4 of 4 have the right sign. This missed our marks. Their trends across dopants, and the solution energies, are unchecked.", "The crystals' ionisation energies in HSE06, one-shot or self-consistent, against 9 from photoemission on oxides and GaN: 7% off on average (our mark is 10%), and 3 are too large in size; the changes between them are 71% off (mark 50%), and 24 of 27 go the right way. This missed our marks.", "A search with twice the effort, from another seed, found a lower form, by over 0.05 eV a cell, in 3 of 35 of the dopants' depths that keep their phase. The largest gain was 1.05 eV a cell, or 70% of their mean solution energy.", "In PBEsol, Quantum ESPRESSO's energies for each area differ from VASP's by 1.1% on average, in 82 of our bare films.", "On average over the 319 of our bare ZrO2 films that had both, one-shot HSE06 differs from self-consistent HSE06 by 0.2% in the energy for each area, +0.05 eV (+0.6%) in the ionisation energy and +0.12 eV (+2.4%) in the gap.", "A dopant's own empty level may be further off. One-shot gaps are wider than self-consistent ones by 10% in TiO2, 32% in CeO2, and within 5% of them in our other compounds that had both.", "A doped film often has several nearly tied forms, and which is lowest can change the vacuum's step by 1 eV, or as much as its whole size."], "doubts": ["Some of these results are doubtful; see the notes after them."], "thickness_at_the_crystal's_density_nm": 1.58, "segregation_energy_eV_per_Mg": {"about": "The film's energy with the dopants there, over that with them in its middle.", "in the top layer": {"r²SCAN+rVV10": -1.308, "r²SCAN": -1.201, "PBEsol": -1.195, "LDA": -1.448, "one-shot HSE06": -1.268, "methods_agree_on_the_sign": "yes"}, "in the second layer": {"r²SCAN+rVV10": -0.638, "r²SCAN": -0.624, "PBEsol": -0.699, "LDA": -0.823, "one-shot HSE06": -0.795, "methods_agree_on_the_sign": "yes"}}, "about_the_edges": "Against the vacuum beside each face. The film's own edges are its last filled and first empty levels, wherever in the film they lie.", "the_undoped_film's_own_edges_eV": {"r²SCAN+rVV10": {"top": {"ionisation_energy": 7.57, "electron_affinity": 3.57}, "bottom": {"ionisation_energy": 7.57, "electron_affinity": 3.57}, "gap": 4.01}, "one-shot HSE06": {"top": {"ionisation_energy": 8.34, "electron_affinity": 3.12}, "bottom": {"ionisation_energy": 8.34, "electron_affinity": 3.12}, "gap": 5.21}}, "about_the_sites": "Coordinations are Hoppe's effective ones, with their weighted bond lengths, and charges are Bader's. A vacancy's place is the undoped film's O site that is left over when the others are paired with the doped film's anions. Those often move so that two or more sites share the vacancy, and another of them, a few Å away, could then as well have been given.", "with_the_dopants": {"in the top layer": {"search": "PET-MAD relaxed 578 starts, of which 76 left the phase, and r²SCAN+rVV10 relaxed 4. Of PET-MAD's starts, 6 came from the forms that like dopants or hosts take. The others ended -0.10 (out of the phase), +0.00 and +0.02 eV from this one.", "r²SCAN+rVV10_change_in_the_bonds_far_from_them_A": 0.01, "that_change_in_each_layer_from_the_top_A": [0.55, 0.13, 0.04, 0.01, 0.01, 0.01], "solution_energy_eV_per_Mg": {"r²SCAN+rVV10": 0.326, "r²SCAN": 0.323, "PBEsol": 0.149, "LDA": 0.037, "one-shot HSE06": 0.191, "methods_agree_on_the_sign": "yes"}, "change_from_the_undoped_film_in_the_top's_vacuum_over_the_bottom's_eV": {"r²SCAN+rVV10": -0.01, "r²SCAN": -0.01, "PBEsol": -0.02, "LDA": -0.02}, "the_film's_own_edges_eV": {"r²SCAN+rVV10": {"top": {"ionisation_energy": 7.53, "electron_affinity": 3.57}, "bottom": {"ionisation_energy": 7.53, "electron_affinity": 3.57}, "gap": 3.96}, "one-shot HSE06": {"top": {"ionisation_energy": 8.31, "electron_affinity": 3.12}, "bottom": {"ionisation_energy": 8.31, "electron_affinity": 3.12}, "gap": 5.19}}, "r²SCAN+rVV10_sites": [{"what": "Mg", "depth_under_the_top_layer_A": 0.07, "coordination": 3.8, "bond_A": 1.936, "bader_charge_e": 1.67}, {"what": "O vacancy", "depth_under_the_top_layer_A": -1.15, "distances_to_those_before_A": [2.9]}]}, "in the second layer": {"search": "PET-MAD relaxed 631 starts, of which 210 left the phase, and r²SCAN+rVV10 relaxed 5. Of PET-MAD's starts, 11 came from the forms that like dopants or hosts take. The others ended +0.24 (out of the phase), +0.24 (out of the phase), +0.44 and +0.44 eV from this one.", "r²SCAN+rVV10_change_in_the_bonds_far_from_them_A": 0.06, "that_change_in_each_layer_from_the_top_A": [0.61, 0.6, 0.18, 0.07, 0.05, 0.03], "solution_energy_eV_per_Mg": {"r²SCAN+rVV10": 0.996, "r²SCAN": 0.9, "PBEsol": 0.646, "LDA": 0.662, "one-shot HSE06": 0.663, "methods_agree_on_the_sign": "yes"}, "change_from_the_undoped_film_in_the_top's_vacuum_over_the_bottom's_eV": {"r²SCAN+rVV10": 0.19, "r²SCAN": 0.19, "PBEsol": 0.16, "LDA": 0.16}, "the_film's_own_edges_eV": {"r²SCAN+rVV10": {"top": {"ionisation_energy": 7.78, "electron_affinity": 3.77}, "bottom": {"ionisation_energy": 7.59, "electron_affinity": 3.58}, "gap": 4.01}, "one-shot HSE06": {"top": {"ionisation_energy": 8.55, "electron_affinity": 3.33}, "bottom": {"ionisation_energy": 8.36, "electron_affinity": 3.13}, "gap": 5.22}}, "r²SCAN+rVV10_sites": [{"what": "Mg", "depth_under_the_top_layer_A": 2.93, "coordination": 4.8, "bond_A": 2.002, "bader_charge_e": 1.68}, {"what": "O vacancy", "depth_under_the_top_layer_A": 1.48, "distances_to_those_before_A": [2.2]}]}, "in the middle": {"search": "PET-MAD relaxed 629 starts, of which 471 left the phase, and r²SCAN+rVV10 relaxed 3. Of PET-MAD's starts, 9 came from the forms that like dopants or hosts take. The others ended -0.36 (out of the phase) and +0.21 eV from this one.", "r²SCAN+rVV10_change_in_the_bonds_far_from_them_A": 0.09, "that_change_in_each_layer_from_the_top_A": [0.02, 0.03, 0.07, 0.34, 0.4, 0.32], "solution_energy_eV_per_Mg": {"r²SCAN+rVV10": 1.634, "r²SCAN": 1.524, "PBEsol": 1.345, "LDA": 1.485, "one-shot HSE06": 1.458, "methods_agree_on_the_sign": "yes"}, "change_from_the_undoped_film_in_the_top's_vacuum_over_the_bottom's_eV": {"r²SCAN+rVV10": 0.17, "r²SCAN": 0.17, "PBEsol": 0.15, "LDA": 0.14}, "the_film's_own_edges_eV": {"r²SCAN+rVV10": {"top": {"ionisation_energy": 7.58, "electron_affinity": 3.74}, "bottom": {"ionisation_energy": 7.41, "electron_affinity": 3.57}, "gap": 3.84}, "one-shot HSE06": {"top": {"ionisation_energy": 8.34, "electron_affinity": 3.3}, "bottom": {"ionisation_energy": 8.17, "electron_affinity": 3.12}, "gap": 5.05}}, "r²SCAN+rVV10_sites": [{"what": "Mg", "depth_under_the_top_layer_A": 7.92, "coordination": 4.8, "bond_A": 2.052, "bader_charge_e": 1.7}, {"what": "O vacancy", "depth_under_the_top_layer_A": 9.05, "distances_to_those_before_A": [2.37]}]}}, "r²SCAN+rVV10_structure_with_the_dopants_in_the_top_layer": {"cell_A": [[5.062, 0.0, 0.0], [0.0, 10.169, 0.0], [0.0, 0.0, 29.3]], "fractional_positions": {"O": "0.4506 0.5003 0.7619; 0.9300 0.2815 0.7600; 0.0403 0.7688 0.7567; 0.9260 0.5346 0.7004; 0.9825 0.0308 0.7002; 0.5078 0.7425 0.6909; 0.4662 0.2473 0.6873; 0.5193 0.9845 0.6737; 0.4508 0.5009 0.6706; 0.9574 0.2848 0.6648; 0.9933 0.7729 0.6627; 0.0689 0.0424 0.6102; 0.0526 0.5348 0.6083; 0.5443 0.7474 0.5969; 0.5420 0.2451 0.5953; 0.5393 0.9962 0.5838; 0.5322 0.4957 0.5835; 0.0691 0.7928 0.5710; 0.0635 0.2891 0.5704; 0.9473 0.0407 0.5191; 0.9460 0.5413 0.5187; 0.4751 0.7444 0.5055; 0.4729 0.2449 0.5049; 0.4758 0.9945 0.4937; 0.4739 0.4945 0.4935; 0.9479 0.7899 0.4803; 0.9457 0.2908 0.4802; 0.0616 0.0385 0.4283; 0.0601 0.5383 0.4280; 0.5351 0.7446 0.4156; 0.5349 0.2445 0.4154; 0.5332 0.9941 0.4018; 0.5320 0.4941 0.4016; 0.0599 0.7862 0.3903; 0.0592 0.2856 0.3902; 0.9622 0.0284 0.3364; 0.9622 0.5283 0.3363; 0.4853 0.7436 0.3271; 0.4846 0.2437 0.3270; 0.4864 0.9926 0.3072; 0.4864 0.4926 0.3071; 0.9675 0.7716 0.3001; 0.9666 0.2718 0.2999; 0.0066 0.0043 0.2435; 0.0068 0.5045 0.2435; 0.4980 0.7409 0.2382; 0.4975 0.2405 0.2381", "Zr": "0.2475 0.6228 0.7256; 0.6952 0.3831 0.7248; 0.8089 0.8650 0.7146; 0.7410 0.1224 0.6422; 0.7351 0.6131 0.6395; 0.2889 0.8788 0.6305; 0.2667 0.3649 0.6296; 0.2645 0.6201 0.5500; 0.2703 0.1185 0.5494; 0.7451 0.8682 0.5398; 0.7403 0.3690 0.5396; 0.7405 0.6187 0.4592; 0.7417 0.1192 0.4591; 0.2703 0.8682 0.4495; 0.2691 0.3683 0.4493; 0.2655 0.1194 0.3680; 0.2645 0.6196 0.3679; 0.7441 0.8680 0.3592; 0.7437 0.3680 0.3591; 0.7473 0.6220 0.2749; 0.7470 0.1220 0.2749; 0.2612 0.8667 0.2701; 0.2610 0.3666 0.2700", "Mg": "0.1498 0.1890 0.7186"}}, "notes_on_the_results": {"doubts": ["The film with the dopants in the top layer is only metastable. Another, in which the bonds far from them change by 0.35 Å, lies 0.10 eV a cell lower in r²SCAN+rVV10. No barrier towards the lower film was calculated, so this one may only rest on a shoulder on the way there.", "PET-MAD hasn't shown that the film with the dopants in the second layer returns to its phase with the host's own atoms put back, so its values may include a lasting rearrangement of the host.", "The film with the dopants in the middle is only metastable. Another, in which the bonds far from them change by 0.36 Å, lies 0.36 eV a cell lower in r²SCAN+rVV10. No barrier towards the lower film was calculated, so this one may only rest on a shoulder on the way there.", "With the dopants in the middle, the bonds of a face's layer change by 0.32 Å, though the film passes our mark, so the values that count from it include that rearrangement.", "The undoped film may have such a lower form too, whether or not its own record has found one, so this doesn't show that the dopants cause it."]}, "run_times": ["a crystal's r²SCAN+rVV10 relaxation in VASP, with steps from PET-MAD, 2 runs (12 atoms): 274 to 1,361 s each on 16 vCPUs (AMD EPYC).", "a search of the faces with the learned potential PET-MAD, 4 runs (36 to 72 atoms): 157 to 364 s each on 16 vCPUs (AMD EPYC, Intel Xeon).", "a film's r²SCAN+rVV10 relaxation in VASP, with steps from PET-MAD, 17 runs (36 to 72 atoms): 689 to 2,387 s each on 16 vCPUs (AMD EPYC, Intel Xeon).", "a search of the dopants' sites with the learned potential PET-MAD, 12 runs (71 atoms): 211 to 1,185 s each on 32 vCPUs (AMD EPYC, Intel Xeon).", "a search of the dopants' sites with the learned potential PET-MAD, 5 runs (71 atoms): 31 to 268 s each on 8 vCPUs (AMD EPYC, Intel Xeon).", "a film's single points in VASP, in r²SCAN+rVV10, r²SCAN, PBEsol and the LDA, with Bader's charges by critic2, 4 runs (71 to 72 atoms): 1,470 to 1,778 s each on 16 vCPUs (AMD EPYC).", "a film's one-shot HSE06 single point in VASP, after one in r²SCAN+rVV10, 4 runs (71 to 72 atoms): 995 to 1,303 s each on 16 vCPUs (AMD EPYC, Intel Xeon).", "a crystal's single points in VASP, in r²SCAN+rVV10, r²SCAN, PBEsol and the LDA, with Bader's charges by critic2, 2 runs (2 to 24 atoms): 78 to 497 s each on 8 vCPUs (AMD EPYC).", "a crystal's one-shot HSE06 single point in VASP, after one in r²SCAN+rVV10 (24 atoms): 267 s on 16 vCPUs (AMD EPYC).", "a crystal's r²SCAN+rVV10 relaxation in VASP, with steps from PET-MAD (2 atoms): 70 s on 8 vCPUs (AMD EPYC).", "a crystal's one-shot HSE06 single point in VASP, after one in r²SCAN+rVV10, 2 runs (2 to 12 atoms): 25 to 197 s each on 8 vCPUs (AMD EPYC).", "a crystal's single points in VASP, in r²SCAN+rVV10, r²SCAN, PBEsol and the LDA, with Bader's charges by critic2 (12 atoms): 179 s on 16 vCPUs (AMD EPYC)."]}